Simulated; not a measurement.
{"film": "amorphous In–Zn oxide (In:Zn = 2:1)", "defect": "one added H", "method": "Plane-wave PAW DFT in VASP 6.6.1, with the potentials In_d, Ga_d_GW, Zn, O and H, at 450 eV, in a periodic amorphous cell of about 72 metal atoms, made self-consistent at the one k-point (¼, ¼, ¼). Each run begins with a rough one in PBEsol, which in a charged cell gives a BRMIX warning, as it starts from neutral atoms. Every run is a single point at a structure that r²SCAN relaxed in our DFT code, in a cell that a learned potential had quenched. A defect's structure is a minimum from a search about one site. It needn't be the lowest there, nor its charge the stable one. The cell has one defect for about 100 O, and a uniform background cancels any charge. Its O are matched to the perfect film's by the least movement, which also names any vacant site, and a distance from the defect is from the nearest of that site and its H. r²SCAN and LAK are meta-GGAs, and HSE06 is a screened hybrid. A shift is a core electron's binding energy, as XPS sees it, less its element's mean in the perfect cell. An initial-state shift has no hole, and is that of the depth of r²SCAN's 1s level, for the metals too. A shift with the hole comes from the cost in total energy of taking an electron from one atom's O 1s, In 3d, Ga 2p or Zn 2p shell and out of the cell, while the valence electrons relax, without spin, and the atoms and the other core electrons are held. That cost less the 1s level's depth is set against its mean over eight O, or two atoms of that metal, drawn at random from the perfect cell, and the difference is added to the initial-state shift. A defect's cell is aligned with the perfect one on the levels of the half of the atoms that lie furthest from the defect. The atoms described are any hydroxyl's O, the nearest metal to any H on metal and, where electrons are trapped, the nearby metal or pair of metals whose spheres gain most s electrons in r²SCAN. Beside an H, those must also match the metals that hold the electrons in our DFT code. If that leaves no O or no metal, the most changed one is added, which is that within 4 Å whose 1s level the defect moves most, up or down. In, Ga and Zn count as bonded to O within 2.65, 2.35 and 2.5 Å, and to H within 2.45, 2.2 and 2.25, and H to O within 1.3.", "film's_making": "The film is modelled by 8 cubic, periodic and stoichiometric cells of 168 atoms, with no surface and no hydrogen of their own. A learned potential cooled each from a melt, at 30 K/ps from 1,900 to 700 K, at no pressure. Most compositions were cooled more slowly, but those like this one then tend to crystallise. r²SCAN relaxed the cells to zero pressure, though a cube keeps a shear stress of about 1 GPa, and aged them: it put a vacancy (neutral, and +2) or a proton at each O, or a hydride beside each metal atom, relaxed, undid that and relaxed again, and kept any form that was over 0.04 eV lower with no O–O or metal–metal bond. A wider search can still find lower ones. A sputtered or ALD film isn't made so, and its structure may differ.", "known_errors": "An initial-state shift can have the wrong sign beside a defect: in our first 450 or so defects, r²SCAN's hole added 0.4 to 1.0 eV at a hydroxyl, and took 0.3 to 1.0 eV from a metal with trapped electrons, 0.2 ± 0.1 from a hydride's metal and 0.1 ± 0.2 from an O beside a vacancy. Beside a charged defect that was alone, with no free carriers, the shifts would be roughly 0.2 eV higher for each positive charge and lower for each negative one, which can be 100% of them, and that isn't added. The few drawn atoms leave the zero of the shifts with a hole unsure by about 0.04 eV, or 8% of a shift of 0.5 eV. In five defects' cells, a cutoff of 600 eV or four k-points moved r²SCAN's shifts by at most 0.01 eV, or 2% of their mean size. Between gases, such shifts were within about 5% of those of PySCF with all electrons, though each metal had only two or three gases. No larger cell was tried, and no second code has repeated a film.", "lab_check": "Against hydroxyls' measured O 1s shifts in eight crystalline hydroxides and oxyhydroxides, r²SCAN's were 14% (0.16 eV) off on average, mostly too small, which passes our bar of 25%. LAK's and HSE06's were 12% off. In amorphous InGaZnO₄, ZnGa₂O₄ and ZnAl₂O₄, seven separations of O 1s from a metal's line, less the same in that metal's own oxide, were 92% (0.23 eV) off in r²SCAN, which misses that bar, though the sources themselves scatter by 0.1 to 0.3 eV. The shifts of metal–metal bonds in GaSe and InSe had the right sign and were 33% too small, but are too few for a test. No shift at a vacancy or a hydride was checked.", "series": "XPS shifts: added H atoms in amorphous In–Zn oxide (In:Zn = 2:1)", "cell": {"name": "cell 1, site 127", "atoms_with_no_defect": "In48 Zn24 O96", "side_Å": 13.05, "film's_density_g/cm³": 6.48}, "charge": "−1", "hydrogen_is": "a hydroxyl", "atoms_within_4_Å_of_the_defect_or_described_below,_by_their_numbers_in_this_cell,_xyz_in_Å": "H 168: 0.00 0.00 0.00; O 82: 0.42 -0.06 0.90; O 150: -0.36 -0.30 -1.64; In 28: 2.14 1.19 0.98; Zn 65: -1.21 -1.96 -1.33; In 8: 1.60 -1.94 0.94; In 20: 1.70 -0.48 -2.08; Zn 68: -1.75 1.00 -1.92; O 109: 2.14 1.47 -1.19; O 161: 0.22 -2.96 -0.35; O 127: -2.88 1.23 -0.16; In 9: -2.55 0.51 1.82; O 128: 0.89 3.03 0.75; O 135: 2.87 -1.54 -0.73; O 143: -1.13 2.92 -1.65; O 155: 0.14 -2.75 2.26; O 122: 2.89 -0.55 2.03; In 47: 0.90 3.35 -1.35; In 13: -0.05 2.89 2.62; In 1: -1.18 -1.57 3.39; O 97: -2.43 -3.14 -0.33; O 125: -2.04 2.85 1.93", "about_this_form": ["In r²SCAN this form's highest filled level lies over the conduction edge or within 0.3 eV of it, so in a larger cell the band may take its electrons.", "Its H is bonded as at charge +1, and metals nearby trap the two further electrons. Except in Ga-rich films with no In, such forms nearly always lie over their site's form at +1 in HSE06, even with the Fermi level at the conduction edge."], "atoms": [{"line": "O 1s of atom 82", "is": "a hydroxyl's O", "neighbours_(and_how_many_O_each_metal_has)": "In at 2.13 Å (6 O), In at 2.22 Å (6 O); H at 0.991 Å", "from_the_defect_Å": 0.99, "in_the_perfect_film": "In at 2.01 Å (5 O), In at 2.14 Å (6 O), In at 2.37 Å (6 O)", "moved_from_there_Å": 2.06, "initial-state_shift_in_r²SCAN_eV": 0.01, "of_which_the_change_from_the_perfect_film_eV": 0.24, "shift_with_the_hole_eV": {"r²SCAN": 0.58, "LAK": 0.71, "HSE06": 0.55}}, {"line": "In 3d of atom 9", "is": "a metal with a share of the trapped electrons", "neighbours": "O at 2.14, 2.26, 2.27 and 2.40 Å; nearest metal In at 2.94 Å", "from_the_defect_Å": 3.17, "in_the_perfect_film": "O at 2.01, 2.08, 2.14, 2.17 and 2.27 Å; nearest metal In at 3.26 Å", "moved_from_there_Å": 0.36, "s_electrons_gained_in_r²SCAN": 0.16, "initial-state_shift_in_r²SCAN_eV": 0.2, "of_which_the_change_from_the_perfect_film_eV": 0.25, "shift_with_the_hole_eV": {"r²SCAN": -0.5, "LAK": -0.54, "HSE06": -0.54}}, {"line": "In 3d of atom 1", "is": "a metal with a share of the trapped electrons", "neighbours": "O at 2.10, 2.17, 2.20, 2.22 and 2.28 Å; nearest metal In at 2.94 Å", "from_the_defect_Å": 3.91, "in_the_perfect_film": "O at 2.10, 2.14, 2.18, 2.21, 2.21 and 2.22 Å; nearest metal In at 3.16 Å", "moved_from_there_Å": 0.2, "s_electrons_gained_in_r²SCAN": 0.06, "initial-state_shift_in_r²SCAN_eV": -0.07, "of_which_the_change_from_the_perfect_film_eV": 0.36, "shift_with_the_hole_eV": {"r²SCAN": -0.53, "LAK": -0.62, "HSE06": -0.57}}], "other_atoms_within_4_Å": {"columns": "the atom (and its neighbours), its distance from the defect in Å, its initial-state shift in r²SCAN, and the change in that from the perfect film, in eV", "rows": ["O 150 (InZn2) 1.71 -0.29 0.12", "In 28 (6 O, was 5 O) 2.64 -0.66 -0.29", "Zn 65 (4 O) 2.66 -0.01 0.07", "In 8 (6 O, was 5 O) 2.68 -0.69 -0.17", "In 20 (5 O) 2.73 -0.21 0.03", "Zn 68 (5 O) 2.79 -0.55 0.07", "O 109 (In4) 2.85 -0.32 -0.20", "O 161 (In2Zn2) 2.99 -0.50 -0.15", "O 127 (In3Zn) 3.14 -0.20 -0.03", "O 128 (In3Zn) 3.24 -0.19 -0.26", "O 135 (In3) 3.34 -0.35 -0.16", "O 143 (In2Zn2) 3.54 -0.09 0.06", "O 155 (In3Zn) 3.56 -0.27 -0.05", "O 122 (In3Zn, was In2Zn) 3.57 -0.63 -0.18", "In 47 (6 O) 3.72 0.03 -0.07", "In 13 (5 O, was 6 O) 3.90 -0.02 0.14", "O 97 (InZn3) 3.99 -0.27 -0.03", "O 125 (In4) 4.00 0.17 0.16"]}, "initial-state_shifts_in_r²SCAN_of_the_cell's_95_O_other_than_a_hydroxyl's": {"mean_change_from_the_perfect_film_of_the_11_within_4_Å_eV": -0.07, "greatest_eV": {"here": 0.82, "at_the_same_sites_in_the_perfect_film": 0.78}, "number_over_+0.8_eV": {"here": 1, "at_the_same_sites_in_the_perfect_film": 0}}, "rough_addition_to_the_shifts_beside_the_defect_if_it_were_alone,_with_no_background_or_free_carriers,_as_a_point_charge_in_the_film's_calculated_static_permittivity_eV": -0.18, "mean_seconds_for_one_hole_on_16_vCPUs,_with_the_last_two_starting_from_r²SCAN's_orbitals": {"the start in PBEsol": 244, "r²SCAN": 496, "LAK": 584, "HSE06": 2261}, "run_times": ["r²SCAN ground state, with core levels and field gradients, in VASP, 2 runs (168 to 169 atoms): 677 to 713 s each on 16 vCPUs (AMD EPYC).", "single points with a core hole in r²SCAN, then LAK, then HSE06, in VASP, 3 runs (169 atoms): 3,062 to 4,160 s each on 16 vCPUs (AMD EPYC, Intel Xeon).", "LAK ground state, with core levels and field gradients, in VASP (169 atoms): 768 s on 16 vCPUs (AMD EPYC).", "HSE06 ground state, with core levels and field gradients, in VASP (169 atoms): 2,841 s on 16 vCPUs (Intel Xeon)."]}